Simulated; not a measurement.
{"formula": "BaAu2SiSeS3", "space_group": "P1", "property": "orbital make-up of the electronic states", "method": {"name": "r²SCAN+rVV10, with Löwdin's projections of the states", "program": "our DFT code", "known_error": "In our tests on 61 crystals, our DFT code and VASP agreed within 0.05 eV on a centre and 1 point on a share nine times in ten, but another choice of orbitals often changes a share by 10 to 60% of itself, and typically moves a centre by 0.1 eV, or by 0.3 for an early metal's d and 0.7 for a metal's p."}, "notes": ["Our DFT code projects the states on free atoms' orbitals, made orthogonal by Löwdin's method, and our own script averages over energy, so counts and shares are approximate.", "A shell's centre is the mean energy of the middle 80% of its filled states, over all its element's atoms, and its marks are the means around their 10% and 90% points. Its count includes its share of the bonds, so a formally empty shell has one too.", "Energies are from the valence-band top, and states are counted down to −12 eV, or −17 for Ba 5p, Si 3p, Se 4p and S 3p. A shell may have gaps between its marks, so its centre is a mean and needn't be a level. Weight in a distant band can pull a mark far out, and the centre too.", "The shares of the highest filled and the lowest empty state are means over any states that are degenerate with them. Those within 0.3 eV can differ, since a flatter band nearby can outweigh that state.", "The empty d shell of Ba is projected on for the shares, and not for the counts.", "The d shell of Ba is wide enough to take in part of the neighbours' states, so its weight in the filled states can be too high.", "These states are calculated without spin–orbit coupling, which would split Au 5d, Ba 5p and Se 4p."], "caution": "Some of these results are doubtful; see the notes after them.", "structure": {"cell": {"a": 6.352, "b": 6.367, "c": 6.447, "alpha": 77.94, "beta": 60.27, "gamma": 61.08}, "sites": [["Ba", "1a", 0, 0, 0], ["Au", "1a", 0.4895, 0.3261, 0.6818], ["Au", "1a", 0.5009, 0.692, 0.3294], ["Si", "1a", 0.9874, 0.5014, 0.5129], ["Se", "1a", 0.3658, 0.4876, 0.1703], ["S", "1a", 0.0194, 0.5103, 0.827], ["S", "1a", 0.6451, 0.8274, 0.5206], ["S", "1a", 0.9611, 0.1812, 0.5011]], "relaxed_in": "r²SCAN+rVV10", "starting_structure": "a calculated one from the Open Quantum Materials Database"}, "values": {"filled_shells": {"Ba 5p": {"electrons_per_atom": 6.0, "centre_eV": -13.48, "lower_mark_eV": -14.2, "upper_mark_eV": -13.1}, "Au 5d": {"electrons_per_atom": 9.6, "centre_eV": -3.7, "lower_mark_eV": -5.5, "upper_mark_eV": -2.0}, "Si 3p": {"electrons_per_atom": 2.2, "centre_eV": null, "lower_mark_eV": null, "upper_mark_eV": -3.1}, "Se 4p": {"electrons_per_atom": 4.7, "centre_eV": -3.43, "lower_mark_eV": -6.4, "upper_mark_eV": -1.4}, "S 3p": {"electrons_per_atom": 4.8, "centre_eV": -3.82, "lower_mark_eV": -6.8, "upper_mark_eV": -1.6}}, "shares_within_0.3_eV_of_the_valence_band_top_percent": {"Au 5d": 28, "S 3p": 28, "Se 4p": 13, "Si 3p": 2, "Ba 5d": 1, "the rest": 28}, "shares_within_0.3_eV_of_the_conduction_band_bottom_percent": {"Ba 5d": 35, "S 3p": 6, "Au 5d": 5, "Se 4p": 3, "the rest": 51}, "shares_of_the_highest_filled_state_percent": {"S 3p": 28, "Au 5d": 27, "Se 4p": 12, "Si 3p": 1, "the rest": 31}, "shares_of_the_lowest_empty_state_percent": {"Ba 5d": 35, "Au 5d": 6, "S 3p": 4, "Se 4p": 2, "the rest": 53}}, "ground_state": {"method": "r²SCAN+rVV10", "program": "our DFT code", "energy_above_hull_meV_per_atom": 68, "magnetic_order": "none"}, "notes_on_the_results": {"notes": ["Part of Si 3p lies far down, among the s bands, which pull its lower mark down to −14.1 eV, and can pull its centre too, which comes out at −7.73 eV, so neither is given as a value.", "The highest energy at which Ba 5p holds most of the states is −12.83 eV, and the next band begins 4.30 eV above that.", "The rest of the states lies in shells that aren't named, such as most elements' outer s, or in no orbital, as between the atoms. At the conduction-band bottom it is so large that the named shells are a poor description. Most metals' empty p shells aren't projected on, so their neighbours' counts and shares take in part of that weight.", "The remaining notes are on the crystal's structure and ground state.", "At its size, the gap in r²SCAN+rVV10 is typically 20 to 40% too narrow, by our tests, and can be under half the real one."]}, "run_times": {"this_property": ["Our DFT code, r²SCAN+rVV10 single point with density of states, 2 runs (8 atoms, 5×5×5 k-mesh, 1,100-point k-mesh for the density of states): 66 to 89 s each on 16 vCPUs (AMD EPYC).", "Of these, the runs added for the analysis of the shells (methods run: r²SCAN+rVV10) used 24 vCPU-minutes.", "Of these, the runs added for the analysis of the band edges (methods run: r²SCAN+rVV10) used 18 vCPU-minutes.", "A calculation may also rest on runs that weren't added for it."]}}